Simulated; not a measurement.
{"formula": "Y3RhPt2GaSn2", "space_group": "Amm2", "property": "plasma frequency and Fermi velocity", "method": {"name": "r²SCAN", "program": "The DFT code and BoltzTraP2 26.3.1", "known_error": "In our tests on 28 metals, its plasma frequencies missed the measured ones by 13% in the median and were mostly too high, most of all in the magnets Fe and FeSn, at 1.7 and 2.6 times the measured."}, "notes": ["BoltzTraP2 interpolated the bands from 190 irreducible k-points. The sums over the Fermi surface are at 300 K, without spin–orbit coupling. The plasma frequency is Drude's, unscreened. All electrons are taken to have one mean free path λ, which isn't calculated. Correlations that make electrons heavier are left out."], "values": {"plasma_frequency_eV": 3.81, "rms_fermi_velocity_1e5_m_per_s": 5.06, "resistivity_times_mean_free_path_1e-16_ohm_m2": 18.2, "lowest_plasma_frequency_eV": 2.96, "highest_plasma_frequency_eV": 5.09, "resistivity_times_mean_free_path_along_best_axis_1e-16_ohm_m2": 10.5, "resistivity_times_mean_free_path_along_worst_axis_1e-16_ohm_m2": 29.5}, "structure": {"cell": {"a": 3.785, "b": 13.104, "c": 7.509}, "sites": [["Y", "2a", 0, 0, 0], ["Y", "4d", 0, 0.1981, 0.3738], ["Rh", "2a", 0, 0, 0.5691], ["Pt", "4e", 0.5, 0.1653, 0.0825], ["Ga", "2b", 0.5, 0, 0.3221], ["Sn", "4e", 0.5, 0.1273, 0.7078]], "relaxed_in": "r²SCAN", "starting_structure": "a calculated one from the Open Quantum Materials Database"}, "ground_state": {"method": "r²SCAN", "program": "dft", "energy_above_hull_meV_per_atom": 10, "magnetic_order": "none"}, "notes_on_the_results": {"notes": ["The plasma frequency is 5.09 eV along a, 2.97 along c and 2.96 along b, with a root mean square of 3.81. On their own k-mesh, these sums have 0.45 states per eV and atom at the Fermi level.", "The resistivity times λ is 10.5 × 10⁻¹⁶ Ω m² along a, 27.8 along c and 29.5 along b, with a harmonic mean of 18.2."]}, "run_times": {"this_property": ["r²SCAN single point with band energies (9 atoms, 256 k-points, bands at 78 k-points): 35 s on 4 vCPUs (AMD EPYC).", "r²SCAN single point with band energies, 2 runs (9 atoms, 256 k-points): 18 s (bands at 190 k-points) and 29 s (bands at 320 k-points) on 16 vCPUs (AMD EPYC).", "BoltzTraP2, band interpolation and Boltzmann transport, 2 runs (9 atoms, 6 bands): 6 s (78 irreducible k-points) and 6 s (190 irreducible k-points) on 4 vCPUs (AMD EPYC).", "Together these used 16 vCPU-minutes."]}}